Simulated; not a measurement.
{"formula": "Cd2Si2AsP3", "space_group": "C2", "property": "point defect", "of": {"defect": "As vacancy"}, "method": {"name": "DD-RSH-CAM supercell at one k-point, with the atoms held where r²SCAN left them after a search in PBEsol, and corrected for its size", "program": "VASP 6.6.1, with our DFT code for the band gap and the permittivities, and pydefect 0.10.1 for the correction", "known_error": "Seven anion vacancies' levels were 0.2 eV from measured ones on average."}, "notes": ["Charges from +3 to −3 were calculated, in a supercell of 48 atoms whose images lie 10.5 Å apart. There, at one mean-value k-point, away from Γ, VASP relaxed 21 defect structures with PBEsol, and then, with r²SCAN, the best at each charge that the defect held. A relaxation stops, often at its first step in the second functional, once it is predicted to gain under 4 meV more in the first or 8 meV in the second, and that gain is counted. One that runs out of steps may have up to 50 meV left. The size correction (after Kumagai and Oba) uses a static permittivity of 12.1 to 12.8 by axis.", "Only the nearest neighbours are listed, so longer bonds may be left out.", "The remaining notes are on the crystal's structure and ground state.", "The gap in r²SCAN is typically 20 to 30% too narrow, by our tests."], "caution": "Some of these results are doubtful; see the notes after them.", "structure": {"cell": {"a": 12.007, "b": 5.73, "c": 5.77, "beta": 118.15}, "sites": [["Cd", "4c", 0.1289, 0, 0.8713], ["Si", "4c", 0.1271, 0.4871, 0.3822], ["As", "2a", 0, 0.7016, 0], ["P", "2b", 0, 0.2861, 0.5], ["P", "4c", 0.2497, 0.2394, 0.2969]], "relaxed_in": "r²SCAN", "starting_structure": "a calculated one from the Open Quantum Materials Database"}, "values": {"host_band_gap_eV": 1.93, "stable_charges": [3, 2, 1, 0, -1], "transition_levels": [{"charges": "+3/+2", "above_valence_band_eV": 0.25, "below_conduction_band_eV": 1.69}, {"charges": "+2/+1", "above_valence_band_eV": 0.31, "below_conduction_band_eV": 1.62}, {"charges": "+1/0", "above_valence_band_eV": 0.65, "below_conduction_band_eV": 1.29}, {"charges": "0/-1", "above_valence_band_eV": 0.76, "below_conduction_band_eV": 1.17}]}, "ground_state": {"method": "r²SCAN", "program": "our DFT code", "energy_above_hull_meV_per_atom": 3, "magnetic_order": "none"}, "notes_on_the_results": {"notes": ["VASP then ran DD-RSH-CAM on seven of the defect's structures and on the perfect cell, with the atoms held. Those are the states that were stable in r²SCAN or might become so, and the hybrid hasn't tested any other charge. The valence-band top is the perfect cell's highest level, moved by r²SCAN's step from its k-point to the true top, and the gap of 1.9 eV is DD-RSH-CAM's by our DFT code. DD-RSH-CAM's share of exact exchange falls from 100% at short range to 10% at long range, which is the inverse of the crystal's electronic permittivity, and is half way between at 0.4 Å.", "As the Fermi level rises through the gap, the defect's charge goes from +3 to +2, then +1, then 0, then −1. (+3/+2) lies 0.25 eV above the valence-band top and 1.69 eV below the conduction-band bottom. (+2/+1) lies 0.31 eV above the valence-band top and 1.62 eV below the conduction-band bottom. (+1/0) lies 0.65 eV above the valence-band top and 1.29 eV below the conduction-band bottom. (0/−1) lies 0.76 eV above the valence-band top and 1.17 eV below the conduction-band bottom.", "Counting from the valence-band top, the study from r²SCAN's energies, in HSE06's gap of 1.9 eV, has (+3/+2) at 0.18 eV; (+2/+1) at 0.22 eV; (+1/0) at 0.68 eV; (0/−1) at 0.75 eV. That puts (+3/+2) 1.73 eV, (+2/+1) 1.69 eV, (+1/0) 1.24 eV and (0/−1) 1.16 eV below HSE06's conduction-band bottom.", "At a charge of +3, its 2 nearest Si (at first 2.35 Å away) move about 0.55 Å outwards, and its 2 nearest Cd (at first 2.64 Å away) move about 0.3 Å outwards. At a charge of +2, with one unpaired electron and 50% of the atoms' spin on one Si, its 2 nearest Si (at first 2.35 Å away) move by up to 0.5 Å outwards, and its 2 nearest Cd (at first 2.64 Å away) move about 0.25 Å outwards. At a charge of +1, its 2 nearest Si (at first 2.35 Å away) move about 0.2 Å inwards, and its 2 nearest Cd (at first 2.64 Å away) move about 0.2 Å outwards. At a charge of 0, with one unpaired electron and 52% of the atoms' spin on two Si, its 2 nearest Si (at first 2.35 Å away) move about 0.2 Å inwards, and its 2 nearest Cd (at first 2.64 Å away) move about 0.05 Å inwards. At a charge of −1, one Cd atom nearby moves 1.5 Å towards the site, and then has 2 Si at 2.74 to 2.78 Å, 2 P at 2.88 to 2.96 Å and 2 Cd at 3.39 to 3.65 Å.", "That near the valence-band top, and at so high a charge, (+3/+2) may not lie in the gap at all, given the error of the correction for the cell's size.", "The charges +2 and 0 are stable by 0.05 eV at most, which is within this method's error, so they may not all be stable."]}, "run_times": {"this_property": ["Our DFT code, r²SCAN DFPT permittivity and Born charges with their ground state (8 atoms, 96 k-points, further k-points of its own for the field's response): 41 s on 16 vCPUs (AMD EPYC).", "Our DFT code, RPA@r²SCAN dielectric matrix at one q-point with its ground state (8 atoms, 4 k-points, 730 empty bands, 150 eV screening cutoff): 14 s on 16 vCPUs (AMD EPYC).", "Our DFT code, DD-RSH-CAM single point (8 atoms, 60 k-points): 2.6 min on 16 vCPUs (AMD EPYC).", "Our DFT code, DD-RSH-CAM's screened stand-in single point with band energies (8 atoms, 60 k-points, bands at 5 k-points): 87 s on 16 vCPUs (AMD EPYC).", "Our DFT code, r²SCAN single point (8 atoms, 60 k-points): 8 s on 4 vCPUs (AMD EPYC).", "Our DFT code, HSE06 single point with band energies (8 atoms, 60 k-points, bands at 5 k-points): 96 s on 16 vCPUs (AMD EPYC).", "Our DFT code, r²SCAN single point with band energies (8 atoms, 5×5×5 k-mesh, bands at 4 k-points): 11 s on 4 vCPUs (AMD EPYC).", "Our DFT code, r²SCAN DFPT Γ-point phonons, permittivity and Born charges with their ground state (8 atoms, 96 k-points, further k-points of its own for the field's response): 45 s on 16 vCPUs (AMD EPYC).", "pydefect, finite-size charge corrections, 31 runs: 2 to 3 s each on 4 vCPUs, summing to 68 s.", "Its runs, timed or not, include those on the perfect crystal, and the semilocal search for the defect's structures."]}}